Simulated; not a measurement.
{"formula": "Cd4TeSeS2", "space_group": "I-42m", "property": "point defect", "of": {"defect": "Se vacancy"}, "method": {"name": "DD-RSH-CAM supercell at one k-point, with the atoms held where r²SCAN+rVV10 left them after a search in PBEsol, and corrected for its size", "program": "VASP 6.6.1, with our DFT code for the band gap and the permittivities, and pydefect 0.10.1 for the correction", "known_error": "Seven anion vacancies' levels were 0.2 eV from measured ones on average."}, "notes": ["Charges from +2 to 0 were calculated, in a supercell of 48 atoms whose images lie 11.4 Å apart. There, at one mean-value k-point, away from Γ, VASP relaxed seven defect structures with PBEsol, and then, with r²SCAN+rVV10, the best at each charge that the defect held. A relaxation stops, often at its first step in the second functional, once it is predicted to gain under 4 meV more in the first or 8 meV in the second, and that gain is counted. One that runs out of steps may have up to 50 meV left. The size correction (after Kumagai and Oba) uses a static permittivity of 9.8.", "The remaining notes are on the crystal's structure and ground state.", "Without spin–orbit coupling, a narrow gap in r²SCAN+rVV10 of a compound of Sb, Te, Hg or Tl can be too wide as well as too narrow.", "With spin–orbit coupling a gap in r²SCAN+rVV10 is usually too narrow, so it needn't be nearer the real one than the gap without."], "caution": "Some of these results are doubtful; see the notes after them.", "values": {"host_band_gap_eV": 2.03, "stable_charges": [2, 0], "further_charges_may_be_stable": true, "transition_levels": [{"charges": "+2/0", "above_valence_band_eV": 1.28, "below_conduction_band_eV": 0.75}]}, "structure": {"cell": {"a": 6.09, "c": 12.104}, "sites": [["Cd", "8i", 0.2392, 0.2392, 0.3644], ["Te", "2a", 0, 0, 0], ["Se", "2b", 0, 0, 0.5], ["S", "4d", 0, 0.5, 0.25]], "relaxed_in": "r²SCAN+rVV10", "starting_structure": "a calculated one from the Alexandria database"}, "ground_state": {"method": "r²SCAN+rVV10", "program": "our DFT code", "energy_above_hull_meV_per_atom": 24, "magnetic_order": "none"}, "notes_on_the_results": {"notes": ["VASP then ran DD-RSH-CAM on three of the defect's structures and on the perfect cell, with the atoms held. Those are the states that were stable in r²SCAN or might become so, and the hybrid hasn't tested any other charge. The valence-band top is the perfect cell's highest level, moved by r²SCAN's step from its k-point to the true top, and the gap of 2.0 eV is DD-RSH-CAM's by our DFT code. These values leave out spin–orbit coupling, which narrows the ground state's gap by 0.14 eV. DD-RSH-CAM's share of exact exchange falls from 100% at short range to 16% at long range, which is the inverse of the crystal's electronic permittivity, and is half way between at 0.4 Å.", "As the Fermi level rises through the gap, the defect's charge goes from +2 to 0. (+2/0) lies 1.28 eV above the valence-band top and 0.75 eV below the conduction-band bottom. It takes more than one electron at once (negative U), and there the charge +1 lies 0.26 eV higher. No negative state was found to be stable in the gap.", "Counting from the valence-band top, the study from r²SCAN+rVV10's energies, in HSE06's gap of 1.6 eV, has (+2/0) at 0.83 eV. That puts (+2/0) 0.76 eV below HSE06's conduction-band bottom.", "At a charge of +2, its 4 nearest Cd (at first 2.63 Å away) move about 0.6 Å outwards. At a charge of 0, its 4 nearest Cd (at first 2.63 Å away) move by up to 0.5 Å outwards and 0.6 Å inwards.", "No run was made at a negative charge, since the search stops where PBEsol shows no level of the defect's own for more electrons, so such a state isn't ruled out."]}, "run_times": {"this_property": ["Our DFT code, r²SCAN DFPT permittivity and Born charges with their ground state (8 atoms, 5×5×5 k-mesh, 8×8×8 k-mesh for the density and further k-points of its own for the field's response): 65 s on 16 vCPUs (AMD EPYC).", "Our DFT code, RPA@r²SCAN dielectric matrix at one q-point with its ground state (8 atoms, 4 k-points, 936 empty bands, 150 eV screening cutoff): 24 s on 16 vCPUs (AMD EPYC).", "Our DFT code, DD-RSH-CAM single point (8 atoms, 75 k-points): 53 s on 16 vCPUs (AMD EPYC).", "Our DFT code, r²SCAN single point, 2 runs (8 atoms): 6 s (75 k-points) and 24 s (200 k-points) on 4 vCPUs.", "Our DFT code, r²SCAN single point with band energies, 3 runs (8 atoms, 75 k-points): from 10 s (bands at 4 k-points) to 15 s (bands at 3 k-points) on 4 vCPUs (Intel Xeon), summing to 36 s.", "Our DFT code, HSE06 single point (8 atoms, 75 k-points): 44 s on 16 vCPUs (AMD EPYC).", "Our DFT code, r²SCAN DFPT Γ-point phonons, permittivity and Born charges with their ground state (8 atoms, 5×5×5 k-mesh, 8×8×8 k-mesh for the density and further k-points of its own for the field's response): 2.3 min on 16 vCPUs (AMD EPYC).", "pydefect, finite-size charge corrections, 8 runs: 2 to 4 s each on 4 vCPUs (AMD EPYC), summing to 22 s.", "Its runs, timed or not, include those on the perfect crystal, and the semilocal search for the defect's structures."]}}